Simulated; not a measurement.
{"formula": "AgPb2TeO6", "space_group": "R3", "property": "orbital make-up of the electronic states", "method": {"name": "r²SCAN, with Löwdin's projections of the states", "program": "our DFT code", "known_error": "In our tests on 61 crystals, our DFT code and VASP agreed within 0.05 eV on a centre and 1 point on a share nine times in ten, but another choice of orbitals often changes a share by 10 to 60% of itself, and typically moves a centre by 0.1 eV, or by 0.3 for an early metal's d and 0.7 for a metal's p."}, "notes": ["Our DFT code projects the states on free atoms' orbitals, made orthogonal by Löwdin's method, and our own script averages over energy, so counts and shares are approximate.", "A shell's centre is the mean energy of the middle 80% of its filled states, over all its element's atoms, and its marks are the means around their 10% and 90% points. Its count includes its share of the bonds, so a formally empty shell has one too.", "What a shell has below the lowest energy that is counted, as in the 2s bands of N, O and F, is left out, so its count can be short.", "Energies are from the Fermi level, and states are counted down to −12 eV, or −17 for Pb 6s and Te 5s. A shell may have gaps between its marks, so its centre is a mean and needn't be a level. Weight in a distant band can pull a mark far out, and the centre too.", "Densities of states are of both spins, and are converged to about 5%, except beside narrow peaks and in dips. Those at the Fermi level are averaged over about 0.1 eV, so beside a steep edge they take in its tail.", "The rest of the states lies in shells that aren't named, such as most elements' outer s, or in no orbital, as between the atoms. Most metals' empty p shells aren't projected on, so their neighbours' counts and shares take in part of that weight.", "These states are calculated without spin–orbit coupling, which would split Pb 6p and Te 5p.", "The remaining notes are on the crystal's structure and ground state.", "Without a U, r²SCAN can turn an insulating oxide or halide with moments into a metal.", "r²SCAN can give a metal moments that are too large, or that the real one lacks, and can choose the wrong order."], "caution": "Some of these results are doubtful; see the notes after them.", "structure": {"cell": {"a": 5.868, "c": 14.86}, "sites": [["Ag", "3a", 0, 0, 0], ["Pb", "3a", 0, 0, 0.2543], ["Pb", "3a", 0, 0, 0.7696], ["Te", "3a", 0, 0, 0.4772], ["O", "9b", -0.0231, 0.73, 0.3918], ["O", "9b", 0.0229, 0.4343, 0.2113]], "relaxed_in": "r²SCAN", "starting_structure": "a calculated one from the Alexandria database"}, "values": {"filled_shells": {"Ag 4d": {"electrons_per_atom": 9.8, "centre_eV": -1.87, "lower_mark_eV": -3.7, "upper_mark_eV": -0.5}, "Pb 6s": {"electrons_per_atom": 1.8, "centre_eV": -5.93, "lower_mark_eV": -7.9, "upper_mark_eV": -0.5}, "Pb 6p": {"electrons_per_atom": 0.9, "centre_eV": -3.63, "lower_mark_eV": -5.7, "upper_mark_eV": -1.6}, "Te 5s": {"electrons_per_atom": 0.8, "centre_eV": -10.11, "lower_mark_eV": -10.4, "upper_mark_eV": -7.6}, "Te 5p": {"electrons_per_atom": 1.3, "centre_eV": -5.89, "lower_mark_eV": -6.4, "upper_mark_eV": -4.1}, "O 2p": {"electrons_per_atom": 5.0, "centre_eV": -3.11, "lower_mark_eV": -6.4, "upper_mark_eV": -0.9}}, "states_at_the_fermi_level_per_eV_per_atom": 0.11, "mean_states_per_eV_per_atom_in_ranges_from_the_fermi_level": {"−1.5 to 0 eV": 0.67, "−0.3 to 0 eV": 0.55, "0 to 0.3 eV": 0.058, "0 to 1.5 eV": 0.067}, "shares_at_the_fermi_level_percent": {"O 2p": 60, "Pb 6s": 21, "Ag 4d": 15, "Pb 6p": 1, "the rest": 3}, "states_at_the_fermi_level_per_eV_per_atom_of_its_element": {"Ag 4d": 0.16, "Pb 6s": 0.12, "Pb 6p": 0.008, "Te 5s": 0.001, "Te 5p": 0.002, "O 2p": 0.11}}, "ground_state": {"method": "r²SCAN", "program": "our DFT code", "energy_above_hull_meV_per_atom": 81, "magnetic_order": "ferromagnetic", "kind_of_order_is_decided_in_this_method": false}, "notes_on_the_results": {"notes": ["Averaged over about 0.1 eV, the curve that gives the ranges' means has 0.238 at its own Fermi level, so the figures at the Fermi level depend much on how the states are smeared and sampled.", "Within 1.5 eV of the Fermi level the density of states, per eV and atom and averaged over about 0.1 eV, is highest (1.14) at −1.40 eV. Within 1.5 eV of the Fermi level it is lowest (0.000) at the upper end of that range.", "The remaining notes are on the crystal's structure and ground state.", "The crystal's relaxation moved far from the starting structure.", "The magnetic order is undecided, since the lowest states are too close to rank with confidence."]}, "run_times": {"this_property": ["Our DFT code, r²SCAN single point with density of states (10 atoms, 8×8×8 k-mesh, 14×14×14 k-mesh for the density of states, spin-polarised): 2.6 min on 16 vCPUs (Intel Xeon)."]}}